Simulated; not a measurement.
{"what": "Modifying a surface, as before an etch: O replaced by 2 F, on bare α-quartz SiO₂(0001), closed by siloxane bridges", "coverage": "2 exchanges in the cell, which is 1.4 per nm², or 2/7 for each (1×1) cell of the unreconstructed face", "series": "The coverage changes, through 1, 2, 4, 5, 7 and 10 in the cell.", "method": "Plane-wave PAW DFT in our DFT code, with a smooth cutoff centred on 570 eV, a Γ-centred 2×2 mesh, a dipole correction, and Gaussian smearing of 0.02 eV, extrapolated to zero. Slabs and gases were relaxed in r²SCAN+rVV10. RPBE, rev-vdW-DF2 and HSE06 are single points on the r²SCAN+rVV10 structures and lattice, and of those only rev-vdW-DF2 has dispersion. The cell keeps the untreated lattice, so a modified layer can be strained. Energies have no zero-point, thermal or spin–orbit terms, and none is a barrier. Each slab's energy had a search for lower electronic states, spin-polarised ones included (a lighter one in HSE06). Each gas is the lowest of a few shapes, in each functional's own lowest spin, which needn't be the measured ground state.", "starting_surface": "H₁₄O₇₇Si₃₅, over 143.6 Å². The slab was cut from the bulk crystal, with five planes of Si. Its lowest layers are held at the bulk's places, and their cut bonds are capped with OH. Its top was annealed with the learned potential PET-MAD-S 1.6, and r²SCAN+rVV10 then chose among several forms. Its highest filled level lies at its back.", "search": "Basin hopping with short anneals, on the learned potentials PET-MAD-XS and PET-MAD-S (1.6), which have no spin, tried 4,801 structures, with the added atoms on the surface, in its bonds and beneath it. From the lowest, 200 more were tried on another learned potential. The lowest structures at a lower coverage (repeated at other sites), at a neighbouring coverage (after a further search) and with other added elements were also tried here, first on a learned potential. The structure shown was missed by this coverage's own search, and made by repeating a lower coverage's changes at other sites. The surface's own atoms could move, but none was added or lost beyond the exchange, which fixes only the net composition. A structure didn't count if a molecule had come off, if two like added atoms had bonded, if one lay among the held atoms, or if it stood over 6 Å above the starting top. DFT calculated 14 of them and relaxed 5, with PET-MAD-S choosing the optimiser's steps. The lowest in this cell needn't be the real surface's form, nor one that it can reach.", "known_errors": "This surface's values haven't been checked against measurements. On elemental metals, r²SCAN+rVV10 overbound 14 measured adatoms by a mean 12% of their bonds (0.41 eV), and RPBE erred by 5%. Against nine measured enthalpies of reactions among main-group gases, the bare electronic energies were off by a mean 2% (0.16 eV) in r²SCAN+rVV10, 8% in RPBE, 5% in rev-vdW-DF2 and 2% in HSE06. Against four of tungsten's fluorides, which also lack spin–orbit coupling, r²SCAN+rVV10 overbound by a mean 7% (0.9 eV). Removal energies haven't been checked against measurements, and aren't etch rates. They can jump by several eV between coverages, with how well the hole heals. Of about 1,600 whose remaining atoms another calculation also reached, a fifth were over 10% lower with the rest in its lowest known form. RPBE's removal energies can be far below the others'. In one test each on Si, TiN and HfO₂, relaxing the slabs in RPBE at its own volume raised them by 1, 5 and 19% (up to 0.65 eV), which closed under a fifth of that difference. A second search, twice as hard and from another seed, ended over 0.05 eV a cell above or below the first in 3 of 78 plain overlayers, and in 33 of 76 rebuilt layers. Those 33 differed by a median 3% of the mean reaction energy (0.04 eV), and four by over 10%. On the same structures and one k-point, VASP differed from our DFT code by a mean 0.7% in both 173 reaction energies (0.01 eV) and 100 removal energies (0.03 eV). Lower structures can still have been missed. A rebuilt layer's shift of levels depends on the structure that its search ended in, which all the methods share. In 76 such layers a second search moved it by a mean 22% (0.24 eV) in r²SCAN+rVV10, and by up to 2 eV, with a change of sign. It moved 78 plain overlayers' shifts by a mean 4%, and seven of those by 0.05 to 0.5 eV.", "lowest_structure_in_r²SCAN+rVV10": "Back bonds broken in the cell, besides those of the atoms that were exchanged: 0. Added atoms that lie beneath a neighbour: 0. Added atoms that lie within the surface, under atoms that they aren't bonded to: 2. Atoms other than H, N, O, S and halogens that lie over 1.2 Å from the starting places that they best match: 2 Si (up to 1.4 Å).", "reaction_energies_eV (negative is downhill)": [{"reaction": "O(surface) + 2 HF(g) → 2 F(surface) + H₂O(g)", "mean_from_the_starting_surface": {"r²SCAN+rVV10": -1.79, "RPBE": -1.76, "rev-vdW-DF2": -1.7, "HSE06": -1.7}, "methods_on_its_sign": "they agree", "mean_from_1_to_2_in_the_cell": {"r²SCAN+rVV10": -1.76, "RPBE": -1.73, "rev-vdW-DF2": -1.67, "HSE06": -1.67}}, {"reaction": "O(surface) + F₂(g) → 2 F(surface) + 1/2 O₂(g)", "mean_from_the_starting_surface": {"r²SCAN+rVV10": -4.93, "RPBE": -4.79, "rev-vdW-DF2": -4.7, "HSE06": -4.9}, "methods_on_its_sign": "they agree"}], "taking_off_an_atom": {"about": "The energy to take one atom of the surface into the gas, alone or with ligands from within 5 Å. PET-MAD-S ranked up to 12 unlike atoms that have enough within that reach, mostly with only their own and the nearest others, and DFT relaxed what the easiest of those left behind. That had no further search, so each value is an upper bound on its reaction's energy in this cell. A lone atom was taken from a modified site. Bonds and moves are net changes, since a like atom can drop into the hole. Only these products were tried.", "from_this_surface": [{"leaves_as": "SiF₄(g)", "its_unpaired_electrons_in_r²SCAN+rVV10": 0, "energy_eV": {"r²SCAN+rVV10": 6.44, "RPBE": 4.5, "rev-vdW-DF2": 5.55, "HSE06": 5.9}, "methods_on_the_sign": "they agree", "bonds_cut": {"Si–O": 4, "Si–F": 4}, "net_bonds_gained_by_the_rest": {"Si–O": 4}, "its_ligands": "It had none of its 4 ligands, and took 4 from other atoms.", "atoms_tried": 1, "largest_move_of_the_rest_Å": 2.5, "with_the_rest_in_its_lowest_known_form": {"about": "Another calculation reached a lower structure of the remaining atoms, by taking SiF₄ off the surface with O replaced by 2 F (2 in the cell), in another structure of that surface. Getting there from this one may take several hops, which weren't calculated.", "energy_eV": {"r²SCAN+rVV10": 5.61, "RPBE": 4.08, "rev-vdW-DF2": 4.88, "HSE06": 5.15}}}]}, "the_modified_layer": {"about": "All in r²SCAN+rVV10, as means over each group. For the surface's own atoms, two numbers are the values before and after the modification. Bonds are judged by distance. A back bond joins two of the starting surface's atoms, other than H and terminal groups, and counts as broken once it's 25% longer or another atom has gone into it. ICOHP (more negative for a stronger covalent bond, and not a bond energy) and the bond order ICOBI come from our DFT code's own, still provisional projection, and compare only between bonds of the same elements. Bader's charges are left out where their basins are in doubt. Löwdin's depend on the projection, and show only trends.", "added_atoms": [{"atoms": "4 F, bonded to 1 Si", "height_over_those_Å": 0.88, "Bader_charge_e": -0.87, "Löwdin_charge_e": -0.47, "F–Si": {"length_Å": 1.57, "ICOHP_eV": -9.14, "ICOBI": 0.68}}], "lowest_and_highest_added_atom_over_the_starting_top_Å": [-3.06, 2.26], "mean_distance_to_the_nearest_like_added_atom_Å": {"F": 4.79}, "the_surface's_atoms": [{"atoms": "4 Si, bonded to 1 F of the added atoms", "rise_Å": 0.65, "Bader_charge_e": [3.35, 3.37], "change_of_Löwdin_charge_e": 0.09, "back_bonds_an_atom": {"before": 4.0, "kept": 3.0, "lost_in_the_exchange": 1.0}, "kept_back_bonds": {"to": "O", "length_Å": [1.609, 1.604], "ICOHP_eV": [-9.12, -9.18], "ICOBI": [0.759, 0.764]}}], "broken_back_bonds_in_the_cell": 0}, "levels_eV": {"about": "The edges are the highest filled and lowest empty levels on the mesh, from the vacuum over the top face. The whole slab's are often states of its untreated back, so the upper half's take only levels with a third or more of their weight above about the starting slab's middle, and can jump by 1 eV or more as a level crosses that share. They are a thin slab's, which may be surface states, and aren't the bulk's ionisation energy or electron affinity.", "edges": {"r²SCAN+rVV10": {"before": {"whole_slab": [-8.75, -2.26], "upper_half": [-8.84, -1.56]}, "after": {"whole_slab": [-8.89, -2.39], "upper_half": [-9.08, -1.71]}}, "HSE06": {"before": {"whole_slab": [-9.69, -1.99], "upper_half": [-9.74, -1.36]}, "after": {"whole_slab": [-9.83, -2.13], "upper_half": [-10.0, -1.53]}}}, "rise_of_the_vacuum_level_over_the_held_atoms'_potential": {"r²SCAN+rVV10": 0.14, "RPBE": 0.14, "rev-vdW-DF2": 0.13, "HSE06": 0.15}}, "other_structures": {"others_that_r²SCAN+rVV10_relaxed_to_within_0.01_to_0.2_eV_a_cell": 1, "some_with_other_sites_or_bonds (which needn't be the next lowest)": [{"r²SCAN+rVV10_energy_above_this_one_eV_a_cell": 0.72, "added_atoms": "3 F bonded to 1 Si; 1 F bonded to 1 Si, with at least one of those over 0.6 Å above it. Broken bonds of the surface's own: 0."}]}, "structure": {"about": "Relaxed in r²SCAN+rVV10, in Cartesian Å, and without its 42 deepest atoms.", "cell": [[12.878, 0.0, 0.0], [-6.439, 11.153, 0.0], [0.0, 0.0, 27.0]], "added": ["F 7.35 7.41 12.19", "F 0.03 0.93 12.17", "F 0.02 1.45 6.92", "F 7.35 7.86 6.87"], "others": ["Si 7.68 7.67 10.69", "Si 0.35 1.28 10.67", "O 1.73 2.10 10.59", "O -3.79 8.45 10.58", "O -0.84 2.13 10.05", "O 6.51 8.51 10.01", "O 4.51 10.16 9.95", "O 5.33 5.29 9.95", "O 10.01 3.73 9.93", "O 6.20 0.48 9.89", "O 7.80 6.29 9.87", "O 0.72 7.01 9.87", "O 1.87 10.06 9.85", "O 7.38 3.71 9.83", "O 2.72 5.28 9.81", "O -5.90 11.08 9.81", "O -1.93 6.82 9.75", "O 3.56 0.44 9.74", "O 8.69 1.48 9.71", "O 3.25 7.86 9.71", "O 4.01 3.01 9.64", "O -0.41 4.69 9.63", "O -1.54 9.38 9.53", "Si 2.89 1.88 9.49", "Si -2.65 8.23 9.47", "Si 6.00 9.89 9.36", "Si 6.82 5.14 9.34", "Si -1.38 3.45 9.33", "Si 7.69 0.29 9.31", "Si 3.23 9.42 9.30", "Si 2.20 6.71 9.29", "Si 8.72 3.03 9.28", "Si 4.05 4.58 9.26", "Si -0.54 6.24 9.21", "Si -1.53 10.96 9.18", "O -3.30 8.24 7.99", "O 2.28 1.92 7.99", "O 5.89 9.77 7.76", "O -1.52 3.28 7.73", "O 6.73 5.11 7.72", "O 7.59 0.21 7.69", "O 3.32 9.58 7.68", "O 2.10 6.63 7.68", "O 8.79 3.19 7.65", "O 4.18 4.74 7.64", "O -0.48 6.42 7.58", "O 5.01 0.04 7.56", "Si 4.65 9.45 6.75", "Si 5.53 4.68 6.73", "Si 10.11 3.05 6.73", "Si 0.88 6.26 6.69", "Si -0.06 11.03 6.68", "Si 1.57 1.46 6.64", "Si -3.98 7.83 6.61", "O -4.54 11.11 6.16", "O 5.59 3.17 6.16", "O -3.66 6.34 6.14", "O -0.01 9.52 6.13", "O 0.92 4.75 6.13", "O 4.62 7.97 6.12", "O 10.07 1.58 6.09", "O 4.74 10.47 5.50", "O 10.25 4.09 5.50", "O 1.98 2.48 5.46", "O 5.61 5.65 5.45", "O -3.53 8.85 5.45", "O 6.53 0.86 5.42", "O 1.02 7.24 5.42", "Si -3.97 10.30 4.89", "Si 1.54 3.93 4.89", "Si 0.63 8.71 4.89", "Si 6.14 2.33 4.89", "Si 5.22 7.11 4.89", "Si 10.74 0.74 4.89", "Si -3.05 5.52 4.89", "O -2.71 11.10 4.29", "O 2.81 4.72 4.29", "O 1.89 9.50 4.29", "O 7.41 3.13 4.29", "O 6.49 7.91 4.29", "O -0.87 1.54 4.29", "O -1.79 6.32 4.29"]}, "run_times": ["r²SCAN+rVV10 relaxation of the starting surface in our DFT code, with other functionals' single points (126 atoms): 661 s on 16 vCPUs (AMD EPYC).", "r²SCAN+rVV10 relaxations of a gas in our DFT code, with other functionals' single points, 5 runs (2 to 5 atoms): 69 to 1,851 s each on 8 vCPUs (AMD EPYC).", "relaxations with the treatment undone, on the learned potential PET-MAD-S (1.6): 182 s on 16 vCPUs (AMD EPYC 9755).", "HSE06 single points in our DFT code, from r²SCAN+rVV10's states (126 atoms): 1,270 s on 32 vCPUs (Intel Xeon).", "basin hopping on the learned potentials PET-MAD-XS and PET-MAD-S (1.6), 3 runs (128 atoms): 1,149 to 1,905 s each on 16 vCPUs (AMD EPYC, Intel Xeon).", "random changes to structures, with no calculation: 8 s on 4 vCPUs (Intel Xeon).", "relaxations with a learned potential, and not DFT, 5 runs (128 atoms): 1 to 35 s each on one shared H100.", "r²SCAN+rVV10 relaxations of a coverage's candidates in our DFT code, with other functionals' single points, 2 runs (128 atoms): 412 to 1,912 s each on 16 vCPUs (AMD EPYC, Intel Xeon 6975P-C).", "r²SCAN+rVV10 relaxations of the surfaces that products leave behind, in our DFT code, with other functionals' single points (123 atoms): 396 s on 16 vCPUs (AMD EPYC).", "HSE06 single points in our DFT code, from r²SCAN+rVV10's states (128 atoms): 52 s on one H100."]}